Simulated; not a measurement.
{"formula": "Li3TaO4", "space_group": "C2/c", "property": "point defect", "of": {"defect": "C on O's site", "site": ["O", "8f", 0.1657, 0.3762, 0.8625]}, "method": {"name": "r²SCAN supercell at one k-point, searched from several starting structures in PBEsol, relaxed in VASP, given its energies by single points in our DFT code, corrected for its size, and set against HSE06's band edges", "program": "VASP 6.6.1 for the supercells' structures, with our DFT code for their energies, our DFT code for the band edges and the permittivity, and pydefect 0.10.1 for the correction", "known_error": "Twenty-four acceptors' levels were 0.26 eV from measured ones on average, and mostly too deep; formation energies were 0.5 eV off for Schottky and Frenkel pairs, nearly all in halides, and a like calculation of neutral oxygen vacancies was 0.8 eV off. All those tests but the oxygen vacancies' had VASP's energies for the supercells, and not our DFT code's. The cells weren't relaxed again in our DFT code, which would usually change the energies only slightly. A capture's relaxation and emission peak are more sensitive to that."}, "notes": ["The remaining notes are on the crystal's structure and ground state.", "In a wide-gap oxide of Ti, V, Nb, Ta, Mo or W, the gap in r²SCAN is typically 0 to 15% below the measured edge of absorption, by our tests."], "caution": "Some of these results are doubtful; see the notes after them.", "values": {"host_band_gap_eV": 6.21, "stable_charges": null, "transition_levels": [{"charges": "+4/0", "above_valence_band_eV": null, "below_conduction_band_eV": null}, {"charges": "0/-1", "above_valence_band_eV": null, "below_conduction_band_eV": null}, {"charges": "-1/-2", "above_valence_band_eV": 3.43, "below_conduction_band_eV": 2.78}], "formation_energy_with_fermi_level_at_valence_band_top_eV": {"+4": -7.59, "+3": -4.04, "+2": null, "+1": 1.88, "0": null, "-1": 7.95, "-2": 11.38}, "formation_energy_with_fermi_level_in_mid_gap_eV": null, "growth_for_these_energies": {"favours_the_defect": "most", "chemical_potentials_from_elements_at_0_K_eV": {"C": 0.0, "O": -4.32}, "in_equilibrium_with": ["elemental C", "solid Li₈Ta₂O₉ (structure by analogy)", "solid TaC from the Materials Project"]}, "unpaired_electrons": {"+4": 0, "0": 0, "-1": 1, "-2": 0}, "capture_of_a_carrier": {"charge_before": -2, "captures": "hole", "zero_phonon_line_eV": 3.43, "relaxation_energy_eV": 1.16, "mean_phonon_energy_meV": 70, "huang_rhys_factor": 16.5, "classical_barrier_to_nonradiative_capture_eV": 1.11, "emission_peak_if_radiative_eV": 2.27, "emission_width_at_300_K_eV": 0.72}}, "structure": {"cell": {"a": 8.478, "b": 8.494, "c": 9.28, "beta": 117.06}, "sites": [["Li", "8f", 0.0413, 0.1023, 0.1251], ["Li", "8f", 0.1809, 0.3767, 0.3637], ["Li", "8f", 0.1869, 0.1186, 0.8862], ["Ta", "8f", 0.0796, 0.3583, 0.6248], ["O", "8f", 0.0578, 0.3904, 0.1126], ["O", "8f", 0.0606, 0.1372, 0.6179], ["O", "8f", 0.1657, 0.3762, 0.8625], ["O", "8f", 0.1956, 0.1249, 0.3678]], "relaxed_in": "r²SCAN", "starting_structure": "a measured one from the Crystallography Open Database"}, "ground_state": {"method": "r²SCAN", "program": "our DFT code", "energy_above_hull_meV_per_atom": 0, "magnetic_order": "none"}, "notes_on_the_results": {"notes": ["Charges from +4 to −2 were calculated, in a supercell of 128 atoms whose images lie 9.3 Å apart. There, at one mean-value k-point, away from Γ, VASP relaxed 22 defect structures with PBEsol, and then, with r²SCAN, the best at each charge that the defect held. A relaxation stops, often at its first step in the second functional, once it is predicted to gain under 4 meV more in the first or 8 meV in the second, and that gain is counted. One that runs out of steps may have up to 50 meV left. The size correction (after Kumagai and Oba) uses a static permittivity of 14 to 21 by axis. Of three sites it is on the one that is lowest at a charge of −2, by 1.35 and 1.35 eV in PBEsol. Its other charges were started only there, and on another site its levels may differ. Of the four sites that O has, only three were calculated.", "Aligned by the mean electrostatic potential, HSE06's valence-band top lies 0.76 eV below r²SCAN's, and its conduction-band bottom 0.32 eV above r²SCAN's, whose gap is 5.13 eV with the supercell's settings. These values leave out spin–orbit coupling, which narrows the ground state's gap by 0.05 eV. Unless it is said below, a deep level stays put while those edges move, so its depth changes by that edge's shift.", "The formation energies and levels are from single points in our DFT code with r²SCAN, at the same k-point, on the structures that VASP relaxed: the perfect cell's and the defect's at charges of +4, +3, +2, +1, 0, −1 and −2, and also as the trapped hole distorts it. The elements' energies are our DFT code's too, as the chemical potentials are. The structures, the spins, the orbitals that decide which states count and the relaxation that follows a capture are VASP's. So are r²SCAN's own gap and band edges above, and the energy by which the perfect crystal traps a carrier, which therefore compares only roughly with the energies here.", "At a charge of −2, it has 2 Ta at 1.94 to 2.00 Å and 4 Li at 2.10 to 2.24 Å, where O had 2 Ta at 1.99 to 2.14 Å and 3 Li at 2.09 to 2.20 Å. At a charge of −1, with one unpaired electron and 56% of the atoms' spin on one C, it has 2 Ta at 2.02 to 2.12 Å and 4 Li at 2.10 to 2.26 Å, where O had 2 Ta at 1.99 to 2.14 Å and 3 Li at 2.09 to 2.20 Å. At a charge of +4, it has 2 O at 1.32 Å and 1 Li at 2.27 Å, where O had 2 Ta at 1.99 to 2.14 Å and 3 Li at 2.09 to 2.20 Å (of which 2 Li are now 2.44 to 3.47 Å away and 2 Ta are now 2.98 to 3.88 Å away), and lies 1.7 Å off the site, and one Li atom has moved 1.0 Å off its site.", "At a charge of +2 it or the atoms near it can rearrange, but the best such structure that was found didn't come out stable: it has 1 O at 1.31 Å and 2 Ta at 2.06 Å, where O had 2 Ta at 1.99 to 2.14 Å and 3 Li at 2.09 to 2.20 Å (of which 3 Li are now 2.69 to 3.58 Å away), and lies 1.4 Å off the site.", "At a charge of −2 the defect can capture a hole from the valence-band top, which frees 3.43 eV. The atoms then move, and give 1.16 eV to phonons, so the emission peaks at 2.27 eV. Of that relaxation, 0.42 eV is the correction for the cell's size, mostly for the ions' polarisation beyond it. The motion and its forces are only those within the cell. By the forces that set off that motion, the phonons' mean energy is 70 meV, and so the Huang–Rhys factor is 17. That makes the band 0.67 eV wide at half its height in the cold, and 0.72 eV at 300 K. The two states' parabolas cross 1.1 eV up, which is the classical barrier to capture without light. Any error in HSE06's gap passes into these energies. Stiff modes rule the phonons' mean energy, so the Huang–Rhys factor is a lower bound. The hole is taken from its band's edge, though by this method it first traps itself in this crystal, by 0.82 eV, which would lower the zero-phonon line by as much. In our tests in GaN, this method's emission peaks were 0.15 to 0.9 eV too low.", "The closed shell at a charge of 0 came out unstable beside a stable open one, from whose structure it wasn't started. So a lower form or spin of it may have been missed, and its energy and levels aren't settled. That charge may be the lowest in mid-gap, so the energy there isn't settled.", "These numbers aren't settled, and are only for information. With the Fermi level at the valence-band top, the formation energy came out at 5.34 eV at a charge of 0.", "O₂ is taken as no richer than at 1000 K and 1 bar, and all else is at 0 K. With the Fermi level near enough to the valence-band top, or less than 0.52 eV below the conduction-band bottom, its energy is below zero, so it would form until it had pushed the Fermi level back.", "The size correction reaches 1.6 eV, so the energy at a charge of +4 is less sure. Its structure at a charge of 0 isn't described here, and may differ by bonds that are broken or made. No charge more positive than +4 was calculated, though it may reach one, so a level may be missing, and the formation energy too high. Only the nearest neighbours are listed, so longer bonds may be left out. In such a compound of Ta, HSE06's gap may be too wide as well as too narrow, and the levels' depths err with it. The edges' error also passes into the formation energies of charged states, and of those with a shallow or localised carrier.", "With two or more holes, this defect may have a lower structure than the search found, since the atoms around it can then bond or move in more ways than were tried. So the values that this is likeliest to change aren't given, and the others are for the structures that were found."]}, "run_times": {"this_property": ["Our DFT code, r²SCAN single point, 10 runs: from 11 s (32 atoms, 32 k-points) to 2.4 min (128 atoms, 1 k-point, spin-polarised, charged cell) on 4 vCPUs, summing to 13 min.", "Our DFT code, HSE06 single point with band energies (32 atoms, 18 k-points, bands at 3 k-points): 64 s on 16 vCPUs (AMD EPYC).", "Our DFT code, r²SCAN single point with band energies (32 atoms, 72 k-points, bands at 4 k-points): 7 s on 16 vCPUs (AMD EPYC).", "Our DFT code, r²SCAN single point with band energies (32 atoms, 72 k-points, bands at 14 k-points): 44 s on 4 vCPUs (Intel Xeon).", "Our DFT code, r²SCAN DFPT Γ-point phonons, permittivity and Born charges with their ground state (32 atoms, 32 k-points, further k-points of its own for the field's response): 52 s on 16 vCPUs (AMD EPYC).", "pydefect, finite-size charge corrections, 36 runs: 2 to 9 s each on 4 vCPUs, summing to 2.2 min.", "Its runs, timed or not, include those on the perfect crystal, and any on an element, but not those behind its hull of competing phases."]}}